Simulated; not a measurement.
{"formula": "RbSc3F10", "space_group": "Pmma", "property": "infrared spectrum", "method": {"name": "r²SCAN, from the harmonic vibrations at Γ and the Born charges", "program": "dft", "known_error": "In our tests of r²SCAN on 200 measured infrared and Raman lines of 41 crystals, half of the frequencies were within 1.6% and nine in ten within 7%, soft ones worst, but no intensity was compared with a measurement."}, "notes": ["By symmetry, the optical modes are 10Ag + 7B1g + 9B2g + 10B3g, seen in Raman spectra alone; 14B1u + 10B2u + 13B3u, seen in infrared spectra alone; and 8Au, seen in neither.", "Only a few kinds of bond are examined in naming a mode's motion, so it may also stretch others.", "The lines are at their harmonic, transverse frequencies, and a negative one is imaginary. Stability away from Γ wasn't calculated. Intensities are areas, averaged over directions and for a mole of the formula as it's written. A relative one has the largest as 100, and is null where symmetry forbids the line. Brackets give the direction of the field that is absorbed. Only the main shares of the kinetic energy are given.", "The remaining notes are on the crystal's structure and ground state.", "The gap of a halide in r²SCAN is typically 25 to 35% too narrow, by our tests."], "caution": "Some of these results are doubtful; see the notes after them.", "values": {"infrared_active_lines": 37, "strongest_line_cm-1": 384, "its_intensity_km_per_mol": 1128, "total_intensity_km_per_mol": 6016, "highest_polar_longitudinal_frequency_cm-1": 649, "lines": [{"frequency_cm-1": -16, "symmetry": "B3u (∥ a)", "relative_intensity": 0, "raman_active": false, "kinetic_energy": "F 71%, Sc 19%"}, {"frequency_cm-1": 31, "symmetry": "B3g", "relative_intensity": null, "raman_active": true, "kinetic_energy": "Rb 99%"}, {"frequency_cm-1": 43, "symmetry": "B2u (∥ b)", "relative_intensity": 3, "raman_active": false, "kinetic_energy": "Rb 78%, F 16%"}, {"frequency_cm-1": 52, "symmetry": "B1u (∥ c)", "relative_intensity": 0, "raman_active": false, "kinetic_energy": "F 99%"}, {"frequency_cm-1": 64, "symmetry": "Ag", "relative_intensity": null, "raman_active": true, "kinetic_energy": "Rb 87%"}, {"frequency_cm-1": 68, "symmetry": "B3u (∥ a)", "relative_intensity": 2, "raman_active": false, "kinetic_energy": "Rb 67%, F 23%"}, {"frequency_cm-1": 72, "symmetry": "Au", "relative_intensity": null, "raman_active": false, "kinetic_energy": "Sc 50%, F 50%"}, {"frequency_cm-1": 74, "symmetry": "B3u (∥ a)", "relative_intensity": 0, "raman_active": false, "kinetic_energy": "F 71%, Sc 29%"}, {"frequency_cm-1": 78, "symmetry": "B1u (∥ c)", "relative_intensity": 7, "raman_active": false, "kinetic_energy": "Rb 61%, F 37%"}, {"frequency_cm-1": 85, "symmetry": "B3g", "relative_intensity": null, "raman_active": true, "kinetic_energy": "F 98%"}, {"frequency_cm-1": 90, "symmetry": "B2g", "relative_intensity": null, "raman_active": true, "kinetic_energy": "Rb 98%"}, {"frequency_cm-1": 91, "symmetry": "B1u (∥ c)", "relative_intensity": 0, "raman_active": false, "kinetic_energy": "F 85%"}, {"frequency_cm-1": 102, "symmetry": "B1g", "relative_intensity": null, "raman_active": true, "kinetic_energy": "F 65%, Sc 35%"}, {"frequency_cm-1": 110, "symmetry": "Ag", "relative_intensity": null, "raman_active": true, "kinetic_energy": "F 87%"}, {"frequency_cm-1": 110, "symmetry": "B1u (∥ c)", "relative_intensity": 4, "raman_active": false, "kinetic_energy": "F 79%, Sc 18%"}, {"frequency_cm-1": 114, "symmetry": "B3u (∥ a)", "relative_intensity": 0, "raman_active": false, "kinetic_energy": "F 65%, Sc 35%"}, {"frequency_cm-1": 122, "symmetry": "B2u (∥ b)", "relative_intensity": 0, "raman_active": false, "kinetic_energy": "F 95%"}, {"frequency_cm-1": 123, "symmetry": "B2g", "relative_intensity": null, "raman_active": true, "kinetic_energy": "F 99%"}, {"frequency_cm-1": 129, "symmetry": "B3u (∥ a)", "relative_intensity": 1, "raman_active": false, "kinetic_energy": "F 55%, Sc 45%"}, {"frequency_cm-1": 130, "symmetry": "B3g", "relative_intensity": null, "raman_active": true, "kinetic_energy": "F 86%"}, {"frequency_cm-1": 131, "symmetry": "Ag", "relative_intensity": null, "raman_active": true, "kinetic_energy": "F 99%"}, {"frequency_cm-1": 139, "symmetry": "Au", "relative_intensity": null, "raman_active": false, "kinetic_energy": "F 97%"}, {"frequency_cm-1": 149, "symmetry": "B2u (∥ b)", "relative_intensity": 2, "raman_active": false, "kinetic_energy": "F 90%"}, {"frequency_cm-1": 158, "symmetry": "B1u (∥ c)", "relative_intensity": 0, "raman_active": false, "kinetic_energy": "F 86%"}, {"frequency_cm-1": 163, "symmetry": "B1g", "relative_intensity": null, "raman_active": true, "kinetic_energy": "F 66%, Sc 34%"}, {"frequency_cm-1": 167, "symmetry": "B2u (∥ b)", "relative_intensity": 8, "raman_active": false, "kinetic_energy": "F 92%"}, {"frequency_cm-1": 169, "symmetry": "Ag", "relative_intensity": null, "raman_active": true, "kinetic_energy": "F 96%"}, {"frequency_cm-1": 171, "symmetry": "B3g", "relative_intensity": null, "raman_active": true, "kinetic_energy": "F 100%"}, {"frequency_cm-1": 174, "symmetry": "B2g", "relative_intensity": null, "raman_active": true, "kinetic_energy": "F 99%"}, {"frequency_cm-1": 176, "symmetry": "B3u (∥ a)", "relative_intensity": 4, "raman_active": false, "kinetic_energy": "F 77%, Sc 22%"}, {"frequency_cm-1": 186, "symmetry": "B1u (∥ c)", "relative_intensity": 7, "raman_active": false, "kinetic_energy": "F 79%, Sc 19%"}, {"frequency_cm-1": 195, "symmetry": "B1u (∥ c)", "relative_intensity": 2, "raman_active": false, "kinetic_energy": "F 90%"}, {"frequency_cm-1": 195, "symmetry": "B3g", "relative_intensity": null, "raman_active": true, "kinetic_energy": "F 96%"}, {"frequency_cm-1": 198, "symmetry": "B1g", "relative_intensity": null, "raman_active": true, "kinetic_energy": "F 58%, Sc 42%"}, {"frequency_cm-1": 215, "symmetry": "Ag", "relative_intensity": null, "raman_active": true, "kinetic_energy": "F 100%"}, {"frequency_cm-1": 220, "symmetry": "B2u (∥ b)", "relative_intensity": 0, "raman_active": false, "kinetic_energy": "F 97%"}, {"frequency_cm-1": 227, "symmetry": "Au", "relative_intensity": null, "raman_active": false, "kinetic_energy": "Sc 61%, F 39%"}, {"frequency_cm-1": 228, "symmetry": "B3g", "relative_intensity": null, "raman_active": true, "kinetic_energy": "F 78%, Sc 21%"}, {"frequency_cm-1": 236, "symmetry": "B3u (∥ a)", "relative_intensity": 38, "raman_active": false, "kinetic_energy": "F 63%, Sc 37%"}, {"frequency_cm-1": 237, "symmetry": "B2u (∥ b)", "relative_intensity": 43, "raman_active": false, "kinetic_energy": "F 51%, Sc 49%"}, {"frequency_cm-1": 252, "symmetry": "B1u (∥ c)", "relative_intensity": 0, "raman_active": false, "kinetic_energy": "F 96%"}, {"frequency_cm-1": 263, "symmetry": "Ag", "relative_intensity": null, "raman_active": true, "kinetic_energy": "F 99%"}, {"frequency_cm-1": 270, "symmetry": "B3u (∥ a)", "relative_intensity": 4, "raman_active": false, "kinetic_energy": "F 65%, Sc 35%"}, {"frequency_cm-1": 288, "symmetry": "B2g", "relative_intensity": null, "raman_active": true, "kinetic_energy": "F 95%"}, {"frequency_cm-1": 290, "symmetry": "B1u (∥ c)", "relative_intensity": 14, "raman_active": false, "kinetic_energy": "F 74%, Sc 26%"}, {"frequency_cm-1": 295, "symmetry": "Ag", "relative_intensity": null, "raman_active": true, "kinetic_energy": "F 95%"}, {"frequency_cm-1": 297, "symmetry": "B1g", "relative_intensity": null, "raman_active": true, "kinetic_energy": "Sc 59%, F 41%", "motion": "stretches Sc–F"}, {"frequency_cm-1": 308, "symmetry": "Au", "relative_intensity": null, "raman_active": false, "kinetic_energy": "F 71%, Sc 29%"}, {"frequency_cm-1": 310, "symmetry": "B3g", "relative_intensity": null, "raman_active": true, "kinetic_energy": "Sc 50%, F 50%", "motion": "stretches Sc–F"}, {"frequency_cm-1": 330, "symmetry": "B2u (∥ b)", "relative_intensity": 2, "raman_active": false, "kinetic_energy": "F 75%, Sc 24%"}, {"frequency_cm-1": 333, "symmetry": "B1g", "relative_intensity": null, "raman_active": true, "kinetic_energy": "F 94%", "motion": "stretches Sc–F"}, {"frequency_cm-1": 337, "symmetry": "B3g", "relative_intensity": null, "raman_active": true, "kinetic_energy": "F 85%", "motion": "stretches Sc–F"}, {"frequency_cm-1": 354, "symmetry": "B3u (∥ a)", "relative_intensity": 0, "raman_active": false, "kinetic_energy": "F 85%, Sc 15%"}, {"frequency_cm-1": 359, "symmetry": "B1u (∥ c)", "relative_intensity": 6, "raman_active": false, "kinetic_energy": "F 92%"}, {"frequency_cm-1": 361, "symmetry": "Au", "relative_intensity": null, "raman_active": false, "kinetic_energy": "F 76%, Sc 24%", "motion": "stretches Sc–F"}, {"frequency_cm-1": 371, "symmetry": "B2g", "relative_intensity": null, "raman_active": true, "kinetic_energy": "Sc 78%, F 21%"}, {"frequency_cm-1": 373, "symmetry": "B2u (∥ b)", "relative_intensity": 92, "raman_active": false, "kinetic_energy": "F 70%, Sc 30%", "motion": "stretches Sc–F"}, {"frequency_cm-1": 377, "symmetry": "B3u (∥ a)", "relative_intensity": 4, "raman_active": false, "kinetic_energy": "F 61%, Sc 39%", "motion": "stretches Sc–F"}, {"frequency_cm-1": 384, "symmetry": "B1u (∥ c)", "relative_intensity": 100, "raman_active": false, "kinetic_energy": "F 55%, Sc 45%", "motion": "stretches Sc–F"}, {"frequency_cm-1": 396, "symmetry": "Ag", "relative_intensity": null, "raman_active": true, "kinetic_energy": "Sc 64%, F 36%"}, {"frequency_cm-1": 400, "symmetry": "B1u (∥ c)", "relative_intensity": 14, "raman_active": false, "kinetic_energy": "Sc 84%, F 16%", "motion": "stretches Sc–F"}, {"frequency_cm-1": 416, "symmetry": "B3g", "relative_intensity": null, "raman_active": true, "kinetic_energy": "Sc 92%", "motion": "stretches Sc–F"}, {"frequency_cm-1": 424, "symmetry": "B2g", "relative_intensity": null, "raman_active": true, "kinetic_energy": "F 97%", "motion": "stretches Sc–F"}, {"frequency_cm-1": 429, "symmetry": "B3u (∥ a)", "relative_intensity": 32, "raman_active": false, "kinetic_energy": "F 81%, Sc 19%", "motion": "stretches Sc–F"}, {"frequency_cm-1": 449, "symmetry": "Au", "relative_intensity": null, "raman_active": false, "kinetic_energy": "F 90%", "motion": "stretches Sc–F"}, {"frequency_cm-1": 452, "symmetry": "B1g", "relative_intensity": null, "raman_active": true, "kinetic_energy": "F 94%", "motion": "stretches Sc–F"}, {"frequency_cm-1": 457, "symmetry": "B2u (∥ b)", "relative_intensity": 12, "raman_active": false, "kinetic_energy": "F 84%, Sc 16%", "motion": "stretches Sc–F"}, {"frequency_cm-1": 458, "symmetry": "B3g", "relative_intensity": null, "raman_active": true, "kinetic_energy": "F 99%", "motion": "stretches Sc–F"}, {"frequency_cm-1": 463, "symmetry": "B3u (∥ a)", "relative_intensity": 48, "raman_active": false, "kinetic_energy": "F 72%, Sc 28%", "motion": "stretches Sc–F"}, {"frequency_cm-1": 465, "symmetry": "B2g", "relative_intensity": null, "raman_active": true, "kinetic_energy": "F 88%", "motion": "stretches Sc–F"}, {"frequency_cm-1": 465, "symmetry": "B1g", "relative_intensity": null, "raman_active": true, "kinetic_energy": "F 82%, Sc 18%", "motion": "stretches Sc–F"}, {"frequency_cm-1": 467, "symmetry": "B3u (∥ a)", "relative_intensity": 45, "raman_active": false, "kinetic_energy": "F 65%, Sc 35%", "motion": "stretches Sc–F"}, {"frequency_cm-1": 468, "symmetry": "B1u (∥ c)", "relative_intensity": 0, "raman_active": false, "kinetic_energy": "Sc 83%, F 17%", "motion": "stretches Sc–F"}, {"frequency_cm-1": 473, "symmetry": "Au", "relative_intensity": null, "raman_active": false, "kinetic_energy": "F 83%, Sc 17%", "motion": "stretches Sc–F"}, {"frequency_cm-1": 475, "symmetry": "Ag", "relative_intensity": null, "raman_active": true, "kinetic_energy": "F 82%, Sc 18%", "motion": "stretches Sc–F"}, {"frequency_cm-1": 488, "symmetry": "B1u (∥ c)", "relative_intensity": 11, "raman_active": false, "kinetic_energy": "Sc 52%, F 48%", "motion": "stretches Sc–F"}, {"frequency_cm-1": 556, "symmetry": "Ag", "relative_intensity": null, "raman_active": true, "kinetic_energy": "F 93%", "motion": "stretches Sc–F"}, {"frequency_cm-1": 563, "symmetry": "B2g", "relative_intensity": null, "raman_active": true, "kinetic_energy": "F 99%", "motion": "stretches Sc–F"}, {"frequency_cm-1": 577, "symmetry": "B2u (∥ b)", "relative_intensity": 26, "raman_active": false, "kinetic_energy": "F 84%, Sc 16%", "motion": "stretches Sc–F"}, {"frequency_cm-1": 581, "symmetry": "B2g", "relative_intensity": null, "raman_active": true, "kinetic_energy": "F 99%", "motion": "stretches Sc–F"}, {"frequency_cm-1": 597, "symmetry": "Au", "relative_intensity": null, "raman_active": false, "kinetic_energy": "F 94%", "motion": "stretches Sc–F"}]}, "structure": {"cell": {"a": 7.921, "b": 7.587, "c": 6.605}, "sites": [["Rb", "2e", 0.25, 0, 0.0145], ["Sc", "2b", 0, 0.5, 0], ["Sc", "4h", 0, 0.2299, 0.5], ["F", "2d", 0, 0.5, 0.5], ["F", "2f", 0.25, 0.5, 0.0745], ["F", "4i", 0.0215, 0, 0.677], ["F", "4k", 0.25, 0.2193, 0.4381], ["F", "8l", 0.0467, 0.3044, 0.8024]], "relaxed_in": "r²SCAN", "starting_structure": "a calculated one from the Materials Cloud three-dimensional crystals database, as copied in the data set Massive Atomic Diversity"}, "ground_state": {"method": "r²SCAN", "program": "dft", "energy_above_hull_meV_per_atom": 2, "magnetic_order": "none"}, "notes_on_the_results": {"notes": ["The second strongest line, at 373 cm⁻¹, is 92% as strong as the strongest, so a small error could make them change places.", "The Born charges, as means over directions and each element's atoms, are 1.26 for Rb, 3.78 for Sc and −1.26 for F. A line's dipole needn't follow from the mean Born charges, since their principal values run from −2.42 to −0.64 for F.", "The lowest vibration at Γ, at 16i cm⁻¹, is too near zero to tell whether the crystal would distort."]}, "run_times": {"this_property": ["r²SCAN DFPT Γ-point phonons, permittivity and Born charges with their ground state (28 atoms, 36 k-points, further k-points of its own for the field's response): 77 s on 16 vCPUs (AMD EPYC)."]}}